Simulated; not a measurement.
{"formula": "CaLa2Zn9", "space_group": "R-3m", "property": "Bader charges", "method": {"name": "r²SCAN, with Bader's analysis of the density", "program": "our DFT code", "known_error": "In our tests on over 100 crystals, our DFT code's and VASP's mean charges of an element differed by 0.01 e in the median, and by about 0.3 e at most, in perchlorates, where our DFT code's match a calculation with all the electrons."}, "notes": ["Sites are numbered by element in the order of the structure's list, and are given only where an element's atoms differ by 0.05 e or more.", "A Bader charge is not an oxidation state: in a salt it's usually smaller, and in an alloy it also counts how the atoms share the space.", "Our own script averages the atoms' charges, and gives any maximum of the density on a bond between two like atoms of a non-metal or metalloid to those atoms.", "Electrons between the atoms, as in an electride, count as an atom's unless the density has a maximum there."], "values": {"mean_charges_e": {"Ca": 1.37, "La": 1.14, "Zn": -0.41}, "charges_of_unlike_sites_e": {"Zn1": -0.54, "Zn2": -0.25, "Zn3": -0.44}, "mean_basin_volumes_Å3": {"Ca": 14.8, "La": 23.2, "Zn": 18.8}}, "structure": {"cell": {"a": 5.508, "c": 26.263}, "sites": [["Ca", "3a", 0, 0, 0], ["La", "6c", 0, 0, 0.1446], ["Zn", "3b", 0, 0, 0.5], ["Zn", "6c", 0, 0, 0.3345], ["Zn", "18h", 0.1658, 0.8342, 0.2542]], "relaxed_in": "r²SCAN", "starting_structure": "a calculated one from the Alexandria database"}, "ground_state": {"method": "r²SCAN", "program": "our DFT code", "energy_above_hull_meV_per_atom": 77, "magnetic_order": "none"}, "run_times": {"this_property": ["Our DFT code, r²SCAN single point with Bader charges (12 atoms, 500 k-points): 52 s on 4 vCPUs (Intel Xeon)."]}}